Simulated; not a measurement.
{"formula": "Gd2Co2Br", "space_group": "P-6m2", "property": "optical response and colour of a metal", "method": {"name": "r²SCAN", "program": "dft", "known_error": "In our tests on 21 metals, its reflectance near 633 nm missed the measured one by 4 percentage points in the median, but by 19 to 28 in copper, TiN and AuAl₂, and in an earlier test by 38 in VN."}, "notes": ["The spectrum is that of independent particles, without local fields or spin–orbit coupling. The free electrons' damping isn't calculated, but taken as 0.1 eV. The transitions between bands are smeared by 0.1 eV, and their lifetimes, which would smooth peaks and dips, are left out.", "A reflectance is a flat surface's at normal incidence, and the colour is that of its mirror reflection in daylight. They and ε are means over polarisations. The film is free-standing and has that mean ε, and the sunlight is AM1.5G. The sphere is far smaller than the wavelength, and a value for a range is a mean over photon energy.", "These are the figures of the magnetic order that is given, and can change much with that order. The plasma energy and colour can be far off if the moments are false. r²SCAN misplaces the f levels of Gd, so the transitions from or to them are unreliable.", "The lowest plasmon is taken as the first energy at which ε₁ rises through zero with an ε₂ under 2, or under 5 if that zero is sharp. The strongest peak of energy loss can lie far higher. Over 8 eV ε₁ often grazes zero, so the plasmon can be many eV wide, and another zero could have counted. Its energy hasn't been tested against measurement.", "The remaining notes are on the crystal's structure and ground state.", "r²SCAN can give a metal moments that are too large, or that the real one lacks, and can choose the wrong order."], "values": {"unscreened_plasma_energy_of_free_electrons_eV": 2.49, "least_unscreened_plasma_energy_over_polarisations_eV": 1.3, "polarisation_of_plasmon_and_onset": "across c", "lowest_plasmon_eV": 10.05, "interband_onset_eV": null, "reflectance_percent": {"450 nm": 45, "550 nm": 43, "633 nm": 42, "650 nm": 41}, "permittivity_at_633_nm": {"ε1": 8.6, "ε2": 13}, "interband_ε2": {"0.5 eV": 19, "0.75 eV": 11, "1 eV": 13, "1.25 eV": 12, "1.5 eV": 9.5, "2 eV": 13, "3 eV": 12, "5 eV": 4.8}, "colour_CIELAB": {"L*": 71, "a*": 1, "b*": -2, "C*": 2}, "sunlight_absorbed_by_an_opaque_piece_percent": 57, "daylight_through_a_10_nm_film_percent": 32, "width_of_hyperbolic_range_eV": 0.0, "absorption_of_a_small_sphere_in_water_um2_per_um3": {"400 to 700 nm": 14, "700 to 1350 nm": 6.6}, "mean_interband_ε2_from_800_to_2500_nm": 12}, "structure": {"cell": {"a": 3.953, "c": 8.266}, "sites": [["Gd", "2g", 0, 0, 0.2195], ["Co", "1c", "1/3", "2/3", 0], ["Co", "1e", "2/3", "1/3", 0], ["Br", "1d", "1/3", "2/3", 0.5]], "relaxed_in": "r²SCAN", "starting_structure": "a calculated one, made by putting other elements into a structure from the Materials Project or the Crystallography Open Database and relaxing it with the learned potential PET-OMat"}, "ground_state": {"method": "r²SCAN", "program": "dft", "energy_above_hull_meV_per_atom": 0, "magnetic_order": "ferrimagnetic"}, "notes_on_the_results": {"notes": ["The free electrons' plasma energy is 2.49 eV (2.9 across c and 1.3 along c). The plasmon is given for light polarised across c, where the crystal conducts best. That polarisation's ε₁ first rises through zero at 0.85 eV, but with an ε₂ of 14 that is too damped to count as a plasmon. The lowest zero that is sharp, or has little loss, is the plasmon at 10.05 eV. By axis, the lowest plasmons are: none under 8 eV (a zero at 0.85 eV is too damped) across c and 5.70 eV (a zero at 0.30 eV is too damped) along c.", "Up to 8 eV, the mean ε₂ of the transitions between bands has local peaks of 13 at 2.1 eV and 5.7 at 6.4 eV. For light polarised across c, the ε₂ of the transitions between bands is already over 1 at 0.3 eV, the lowest energy that is looked at, so no onset is given. A clear window, in which it stays under 1 just above the plasmon, is looked for only where the plasmon lies under 5 eV.", "At 633 nm, by axis, ε is 6.9 + 16i across c and 12 + 7.3i along c. Depending on the polarisation, it reflects 45% across c and 35% along c, a contrast of 10 points.", "Between 0.5 and 5 eV, a small sphere of it in water absorbs with its most prominent peak at 1.48 eV, where its cross-section for each volume is 8.2 μm² per μm³ and ε is 4.7 + 10i for the polarisation that absorbs most. By 5 eV that cross-section has risen further, to 81. The sphere's plasmon needs ε₁ near −3.5 and a small ε₂.", "From 2.67 eV to 4.75 eV, ε₁ is negative for one polarisation and positive for another, and that is the widest of several such stretches. But to count as hyperbolic it has to be larger in size than ε₂ in both, and no such range is 0.05 eV wide. Within that stretch it comes nearest at 4.46 eV, where ε is −1.3 + 5.6i across c and 2.1 + 9.1i along c."]}, "run_times": {"this_property": ["r²SCAN single point with independent-particle optics (5 atoms, 1,176 k-points, 113 bands, k·p interpolation between the k-points, spin-polarised): 2.1 min on 4 vCPUs (AMD EPYC)."]}}